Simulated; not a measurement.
{"formula": "Rb4PbU3S12", "space_group": "Im-3m", "property": "refractive index and optical absorption", "method": {"name": "r²SCAN with spin–orbit coupling, by independent particles, with the shift that would give HSE06's gap without the coupling, and without excitons, local fields or phonons", "program": "dft", "known_error": "In our tests it missed 15 measured gaps of compounds of Tl, Pb or Bi by 0.4 eV on average, mostly too low, and eight refractive indices were 4% too high."}, "notes": ["Each transition is smeared by 0.1 eV, which limits how well an onset is placed.", "The remaining notes are on the crystal's structure and ground state.", "The ground state's two gaps alone don't show whether spin–orbit coupling has inverted the bands.", "Without spin–orbit coupling, the gap in r²SCAN+rVV10 of a compound of Pb, Bi or Po can be far wider than the real one, as it is in PbTe and Bi₂Te₃.", "With spin–orbit coupling a gap in r²SCAN+rVV10 is usually too narrow, unless the bands are inverted, so it needn't be nearer the real one than the gap without."], "caution": "Some of these results are doubtful; see the notes after them.", "structure": {"cell": {"a": 10.413}, "sites": [["Rb", "8c", 0.25, 0.25, 0.25], ["Pb", "2a", 0, 0, 0], ["U", "6b", 0, 0.5, 0.5], ["S", "12d", 0.25, 0, 0.5], ["S", "12e", 0.2671, 0, 0]], "relaxed_in": "r²SCAN+rVV10", "starting_structure": "a calculated one from the Alexandria database"}, "values": {"refractive_index_at_long_wavelengths": 3.22, "electronic_permittivity": 10.4, "refractive_index_at_589_nm": 2.78, "abbe_number": null, "onset_of_direct_absorption_at_1_per_μm_eV": 0.97, "onset_above_band_gap_eV": 0.01, "onset_of_direct_absorption_at_10_per_μm_eV": 1.09, "direct_absorption_at_589_nm_per_μm": 27, "efficiency_of_an_ideal_solar_cell_0.5_μm_thick_by_direct_absorption_percent": 30.8}, "ground_state": {"method": "r²SCAN+rVV10", "program": "dft", "energy_above_hull_meV_per_atom": 68, "magnetic_order": "none"}, "notes_on_the_results": {"notes": ["Every transition is moved up by 0.57 eV, which without the coupling would make the least direct gap 1.28 eV, as in HSE06. The coupling narrows r²SCAN's least direct gap by 0.31 eV, to 0.40 eV, which the shift makes 0.97 eV. It narrows r²SCAN's band gap by 0.32 eV, and the same change turns the 1.28 eV in HSE06 into 0.96 eV. The calculated cell is nearly 4 copies of a smaller one, whose bands it folds together, so the least direct gap here may be an indirect gap of that smaller cell.", "Up to 8 eV, the mean ε₂, smoothed by 0.1 eV, has peaks of 7.9 at 1.2 eV, 7.7 at 1.9 eV and 5.4 at 5.9 eV.", "Light of 589 nm lies above the direct gap, so the index there is the real part of a complex one, which we haven't tested and which can change fast with the wavelength. The index doesn't rise from 656 nm to 486, where it is 3.04 and 2.63, so it has no Abbe number.", "Sunlight (AM1.5G) offers 50.3 mA/cm² above the band gap of 0.96 eV, of which a film 500 nm thick on a mirror, with no reflection at its front, absorbs 49.7. With only the radiative loss of a perfect absorber with that gap, a film's efficiency would be 30.8%. That is as uncertain as the absorption near the edge.", "Without the coupling, by the same functional and shift, absorption would reach 1 per μm at 1.28 eV, which is at its band gap of 1.28 eV; at 589 nm the absorption would be 31 per μm and the index 2.87; a film's efficiency would be 32.9%.", "With an empty 5f shell, the real absorption can begin far under HSE06's gap. UO₃'s begins about 1 eV under it (Wei et al., Chem. Sci. 16, 6744, 2025), and uranyl salts absorb from 2.5 eV (Skrodzki et al., Sci. Rep. 8, 11629, 2018), though our HSE06 gives UO₂F₂ a gap of 5.0 eV. The shift exceeds the unshifted direct gap with the coupling, so the strength of the absorption near the edge is uncertain. r²SCAN misplaces the f levels of uranium, so the transitions from or to them are unreliable.", "HSE06's own gap with the coupling is 0.83 eV, where this spectrum takes 0.96."]}, "run_times": {"this_property": ["r²SCAN single point, 2 runs (20 atoms): 14 s (3×3×3 k-mesh) and 18 s (4×4×4 k-mesh) on 4 vCPUs (Intel Xeon).", "r²SCAN single point with band energies (20 atoms, 4×4×4 k-mesh, bands at 19 k-points): 5 s on 16 vCPUs (AMD EPYC).", "r²SCAN single point with band energies (20 atoms, 4×4×4 k-mesh, bands at 4 k-points): 20 s on 4 vCPUs (Intel Xeon).", "HSE06 single point with band energies (20 atoms, 3×3×3 k-mesh, bands at 5 k-points): 2.7 min on 16 vCPUs (Intel Xeon).", "r²SCAN+SOC single point with band energies (20 atoms, 3×3×3 k-mesh, with a search for the band edges over many further k-points): 8 s on 16 vCPUs (AMD EPYC).", "r²SCAN+SOC ground state and band symmetries (20 atoms, 4×4×4 k-mesh): 4.0 min on 16 vCPUs (Intel Xeon).", "r²SCAN+SOC single point with independent-particle optics (20 atoms, 4×4×4 k-mesh, 16×16×16 k-mesh for the optics, 272 empty bands): 82 min on 32 vCPUs (Intel Xeon).", "r²SCAN single point with independent-particle optics (20 atoms, 4×4×4 k-mesh, 16×16×16 k-mesh for the optics, 218 bands): 52 s on 16 vCPUs (AMD EPYC).", "r²SCAN single point with independent-particle optics (20 atoms, 4×4×4 k-mesh, 218 bands, k·p interpolation between the k-points): 2.3 min on 4 vCPUs (Intel Xeon).", "Together these used 46 vCPU-hours."]}}